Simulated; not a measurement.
{"formula": "Sr2RhPdIn4", "space_group": "Amm2", "property": "electric field gradients and quadrupole couplings", "method": {"name": "r²SCAN", "program": "our DFT code", "known_error": "In our tests on 74 crystals, 83 quadrupole couplings of various elements lay typically 10% from the measured ones, and within 25% four times in five, though small ones can be far off."}, "notes": ["The gradients are for atoms at rest. Vzz is the tensor's principal value of largest size. A coupling is the size of eQVzz/h, for the isotope's tabulated quadrupole moment Q (Stone, IAEA, INDC(NDS)-0833, 2021). A site's number counts its element's sites in the structure's order.", "Spin–orbit coupling is left out, which can move the gradients at and beside In. In our tests it moved some heavy elements' by next to nothing, and Bi's in Bi₂Se₃ by over half.", "The gradient at Pd is what is left of large parts that cancel. In our repeats of gradients over 0.3 × 10²¹ V/m² that passed our other checks, our DFT code's and VASP's sizes differed by over a quarter at 3 of 36 sites of Pd and 12 of 55 of Pt."], "caution": "Some of these results are doubtful; see the notes after them.", "structure": {"cell": {"a": 7.934, "b": 4.508, "c": 10.916}, "sites": [["Sr", "2a", 0, 0, 0], ["Sr", "2b", 0.5, 0, 0.1163], ["Rh", "2a", 0, 0, 0.2751], ["Pd", "2b", 0.5, 0, 0.8384], ["In", "4c", 0.1919, 0, 0.7145], ["In", "4c", 0.302, 0, 0.401]], "relaxed_in": "r²SCAN", "starting_structure": "a calculated one from the Open Quantum Materials Database"}, "values": {"sites": {"Sr1": {"Vzz_1e21_V_per_m2": 5.98, "asymmetry": 0.88, "isotope": "87Sr", "quadrupole_coupling_size_MHz": 44.1, "highest_NQR_line_MHz": 6.87}, "Sr2": {"Vzz_1e21_V_per_m2": 4.82, "asymmetry": 0.66, "isotope": "87Sr", "quadrupole_coupling_size_MHz": 35.5, "highest_NQR_line_MHz": 5.7}, "Rh": {"Vzz_1e21_V_per_m2": 5.88, "asymmetry": 0.27}, "Pd": {"Vzz_1e21_V_per_m2": 8.21, "asymmetry": 0.21, "isotope": "105Pd", "quadrupole_coupling_size_MHz": 131, "highest_NQR_line_MHz": 38.9}, "In1": {"Vzz_1e21_V_per_m2": 10.5, "asymmetry": 0.25, "Vzz_axis": "along c", "isotope": "115In", "quadrupole_coupling_size_MHz": 196, "highest_NQR_line_MHz": 32.4}, "In2": {"Vzz_1e21_V_per_m2": 8.97, "asymmetry": 0.64, "Vzz_axis": "at 73° to its shortest bond (to Rh)", "isotope": "115In", "quadrupole_coupling_size_MHz": 167, "highest_NQR_line_MHz": 27.0}}}, "ground_state": {"method": "r²SCAN", "program": "our DFT code", "energy_above_hull_meV_per_atom": 0, "magnetic_order": "none"}, "notes_on_the_results": {"notes": ["By Löwdin's projections, In1's p orbital along the axis of Vzz holds 0.66 electrons, and the two across it 0.72 each on average; In2's p orbital along the axis of Vzz holds 0.67 electrons, and the two across it 0.72 each on average. These counts move charge from anions to cations, so they compare only between sites with like neighbours, and to about 0.03 electron. In our tests an imbalance of under 0.2 electron followed the gradient poorly.", "At Sr1, Sr2, Rh and Pd, a coarser mesh of k-points may change the gradient by up to a quarter, or by 0.04 × 10²¹ V/m² where it is small.", "Where the asymmetry is near 1, Vzz's sign and axis say little."]}, "run_times": {"this_property": ["Our DFT code, r²SCAN single point with electric field gradients, 2 runs (8 atoms): 15 s (960 k-points) and 33 s (2,160 k-points) on 16 vCPUs (AMD EPYC).", "Our DFT code, r²SCAN single point (8 atoms, 480 k-points): 39 s on 4 vCPUs (AMD EPYC).", "Together these used 15 vCPU-minutes."]}}